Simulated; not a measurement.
{"formula": "CoOs(NH3)6(SCN)6", "space_group": "P-1", "property": "electric field gradients and quadrupole couplings", "method": {"name": "r²SCAN+rVV10", "program": "dft", "known_error": "These runs use the DFT code's usual PAW data, as the ground state did."}, "notes": ["The gradients are for atoms at rest. Vzz is the tensor's principal value of largest size. A coupling is the size of eQVzz/h, for the isotope's tabulated quadrupole moment Q (Stone, IAEA, INDC(NDS)-0833, 2021). A site's number counts its element's sites in the structure's order.", "Spin–orbit coupling is left out, which can move the gradients at and beside Os. In our tests it moved some heavy elements' by next to nothing, and Bi's in Bi₂Se₃ by over half.", "We haven't compared a gradient at Os with measurement, so the known error doesn't cover it.", "The gradients are those of the magnetic state, whose order, uneven filling of the orbitals or slight distortion can give a site a gradient or an asymmetry that the structure's symmetry forbids. Where it makes a site's atoms differ, the largest is given. An NQR line leaves out the hyperfine field of that order, which would split it.", "Our tests had no ²H, and no ¹⁴N in a molecule. Where water or a CH₃, NH₃ or NH₄ group turns, a measured coupling is an average, and can be far smaller.", "The gradient at Os depends on how its open d shell is filled, which spin–orbit coupling, left out here, can change. In our tests on four salts of Fe with nearly degenerate d orbitals, the splittings were mostly 1.6 to 3 times too large.", "The remaining notes are on the crystal's structure and ground state.", "Without a U, the gap in r²SCAN+rVV10 of a compound with moments on an open d shell can be several times too narrow.", "The magnetic orders were compared without spin–orbit coupling, which is strong on Os, and can change which is lowest.", "r²SCAN+rVV10 can choose the wrong magnetic order, or give one to a crystal that really has none."], "structure": {"cell": {"a": 7.369, "b": 7.691, "c": 9.04, "alpha": 97.58, "beta": 98.11, "gamma": 95.77}, "sites": [["Co", "1a", 0, 0, 0], ["Os", "1h", 0.5, 0.5, 0.5], ["C", "2i", 0.1645, 0.4651, 0.6878], ["C", "2i", 0.2717, 0.8433, 0.4676], ["C", "2i", 0.4729, 0.6596, 0.1695], ["N", "2i", 0.0121, 0.2419, 0.9548], ["N", "2i", 0.1064, 0.9405, 0.8152], ["N", "2i", 0.1353, 0.5433, 0.8], ["N", "2i", 0.1619, 0.8914, 0.3808], ["N", "2i", 0.2513, 0.0455, 0.1122], ["N", "2i", 0.4543, 0.229, 0.8863], ["H", "2i", 0.0276, 0.9757, 0.7237], ["H", "2i", 0.0362, 0.6725, 0.9672], ["H", "2i", 0.0625, 0.7533, 0.1485], ["H", "2i", 0.1224, 0.8098, 0.791], ["H", "2i", 0.1428, 0.2945, 0.9479], ["H", "2i", 0.2338, 0.0111, 0.8242], ["H", "2i", 0.2521, 0.0434, 0.2251], ["H", "2i", 0.3204, 0.1627, 0.0986], ["H", "2i", 0.333, 0.9511, 0.0814], ["S", "2i", 0.209, 0.3565, 0.5291], ["S", "2i", 0.358, 0.504, 0.2419], ["S", "2i", 0.422, 0.7798, 0.5974]], "relaxed_in": "r²SCAN+rVV10", "starting_structure": "a calculated one from the Open Quantum Materials Database"}, "values": {"sites": {"Co": {"Vzz_1e21_V_per_m2": -1.02, "asymmetry": 0.52, "isotope": "59Co", "quadrupole_coupling_size_MHz": 10.3, "highest_NQR_line_MHz": 2.15}, "Os": {"Vzz_1e21_V_per_m2": -21.1, "asymmetry": 0.64, "Vzz_axis": "at 47° to its shortest bond (to S)", "isotope": "189Os", "quadrupole_coupling_size_MHz": 439, "highest_NQR_line_MHz": 234}, "C1": {"Vzz_1e21_V_per_m2": -3.6, "asymmetry": 0.05}, "C2": {"Vzz_1e21_V_per_m2": -3.66, "asymmetry": 0.03}, "C3": {"Vzz_1e21_V_per_m2": -3.65, "asymmetry": 0.07}, "N1": {"Vzz_1e21_V_per_m2": -3.2, "asymmetry": 0.31, "isotope": "14N", "quadrupole_coupling_size_MHz": 1.58, "highest_NQR_line_MHz": 1.31}, "N2": {"Vzz_1e21_V_per_m2": -2.97, "asymmetry": 0.2, "isotope": "14N", "quadrupole_coupling_size_MHz": 1.47, "highest_NQR_line_MHz": 1.17}, "N3": {"Vzz_1e21_V_per_m2": -5.79, "asymmetry": 0.34, "isotope": "14N", "quadrupole_coupling_size_MHz": 2.86, "highest_NQR_line_MHz": 2.39}, "N4": {"Vzz_1e21_V_per_m2": -5.8, "asymmetry": 0.43, "isotope": "14N", "quadrupole_coupling_size_MHz": 2.86, "highest_NQR_line_MHz": 2.45}, "N5": {"Vzz_1e21_V_per_m2": -3.32, "asymmetry": 0.12, "isotope": "14N", "quadrupole_coupling_size_MHz": 1.64, "highest_NQR_line_MHz": 1.28}, "N6": {"Vzz_1e21_V_per_m2": -5.68, "asymmetry": 0.53, "isotope": "14N", "quadrupole_coupling_size_MHz": 2.81, "highest_NQR_line_MHz": 2.48}, "H1": {"Vzz_1e21_V_per_m2": 2.97, "asymmetry": 0.06, "isotope": "2H", "quadrupole_coupling_size_MHz": 0.205, "highest_NQR_line_MHz": 0.157}, "H2": {"Vzz_1e21_V_per_m2": 2.86, "asymmetry": 0.04, "isotope": "2H", "quadrupole_coupling_size_MHz": 0.198, "highest_NQR_line_MHz": 0.15}, "H3": {"Vzz_1e21_V_per_m2": 3.16, "asymmetry": 0.06, "isotope": "2H", "quadrupole_coupling_size_MHz": 0.218, "highest_NQR_line_MHz": 0.167}, "H4": {"Vzz_1e21_V_per_m2": 3.06, "asymmetry": 0.05, "isotope": "2H", "quadrupole_coupling_size_MHz": 0.212, "highest_NQR_line_MHz": 0.161}, "H5": {"Vzz_1e21_V_per_m2": 3.25, "asymmetry": 0.05, "isotope": "2H", "quadrupole_coupling_size_MHz": 0.225, "highest_NQR_line_MHz": 0.171}, "H6": {"Vzz_1e21_V_per_m2": 3.1, "asymmetry": 0.05, "isotope": "2H", "quadrupole_coupling_size_MHz": 0.214, "highest_NQR_line_MHz": 0.163}, "H7": {"Vzz_1e21_V_per_m2": 3.1, "asymmetry": 0.05, "isotope": "2H", "quadrupole_coupling_size_MHz": 0.214, "highest_NQR_line_MHz": 0.164}, "H8": {"Vzz_1e21_V_per_m2": 3.21, "asymmetry": 0.02, "isotope": "2H", "quadrupole_coupling_size_MHz": 0.222, "highest_NQR_line_MHz": 0.168}, "H9": {"Vzz_1e21_V_per_m2": 3.12, "asymmetry": 0.06, "isotope": "2H", "quadrupole_coupling_size_MHz": 0.216, "highest_NQR_line_MHz": 0.165}, "S1": {"Vzz_1e21_V_per_m2": 21.0, "asymmetry": 0.46, "isotope": "33S", "quadrupole_coupling_size_MHz": 35.3, "highest_NQR_line_MHz": 18.2}, "S2": {"Vzz_1e21_V_per_m2": 21.9, "asymmetry": 0.63, "isotope": "33S", "quadrupole_coupling_size_MHz": 36.7, "highest_NQR_line_MHz": 19.5}, "S3": {"Vzz_1e21_V_per_m2": 21.4, "asymmetry": 0.51, "isotope": "33S", "quadrupole_coupling_size_MHz": 35.8, "highest_NQR_line_MHz": 18.7}}}, "ground_state": {"method": "r²SCAN+rVV10", "program": "dft", "energy_above_hull_meV_per_atom": 147, "magnetic_order": "antiferromagnetic"}, "notes_on_the_results": {"notes": ["By Löwdin's projections in the DFT code, Os's d orbitals hold 6.90 electrons, and dxy + dx²−y² − (dxz + dyz)/2 − dz² is −0.45, with z along the axis of Vzz. These counts move charge from anions to cations, so they compare only between sites with like neighbours, and to about 0.03 electron. A positive imbalance makes Vzz more positive, but uneven p orbitals, which aren't counted, often outweigh it.", "The remaining notes are on the crystal's structure and ground state.", "The crystal's relaxation began in space group R-3 with 44 atoms in the primitive cell, and didn't keep that symmetry."]}, "run_times": {"this_property": ["r²SCAN+rVV10 single point with electric field gradients (88 atoms, 64 k-points, spin-polarised): 98 s on 16 vCPUs (Intel Xeon).", "r²SCAN+rVV10 single point (88 atoms, 64 k-points, spin-polarised): 11 min on 16 vCPUs (Intel Xeon).", "Together these used 3.3 vCPU-hours."]}}